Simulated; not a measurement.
{"material": "amorphous Be₀.₈Y₀.₂O₁.₁ on GaAs", "family": "amorphous insulators on silicon, germanium and other cubic channels", "design": {"channel": "GaAs", "host": "Be", "guest": "Y", "share": 0.2, "nitrogen": 0}, "what": "one cell of amorphous Be₀.₈Y₀.₂O₁.₁", "formula": "Be48Y12O66", "method": "Quenched from the melt with the learned potential PET-MAD, which also gave the vibrations, and relaxed with its cell in r²SCAN (our DFT code). The gap with vibrations is from one snapshot, so its difference from the gap at rest is noisy. A gap is at Γ. It passes over one filled level for every 20 anions, and up to as many empty ones that are spread over fewer than ten atoms. The optical permittivity is from r²SCAN in VASP.", "check_against_measurements": {"summary": "This method failed its check, against internal photoemission from one group on 12 channels and photoemission from seven groups on silicon. Between channels, a change in the insulator's conduction edge over the channel's valence edge was 0.68 eV off (root mean square), where 0.5 was allowed and predicting no change gives 0.70. A change of insulator was 0.69 eV off for electrons, against 0.64, and 0.87 for holes, against 0.92. Without silica, both were about twice as far off as predicting no change. Against internal photoemission, the conduction edges of insulators other than silica lay 0.5 eV too low on silicon, on average, and 0.5 eV too high on germanium. Barriers for holes were 0.7 eV too high on average, and Al₂O₃'s and HfO₂'s on silicon 0.9 to 2.3 eV too high. Nine of the alloy channels weren't compared, SiGe among them. The channel's gap, which the barrier for electrons subtracts, is unchecked, as are the density, the permittivity and the bonds.", "properties": {}}, "caveats": ["By our own rule, a cell is partly crystallised if its cations' strongest Bragg peak is over half a perfect crystal's. Glassy ones have 0.15 to 0.4 of it, and some lie between.", "The hybrid's gaps of these glasses can miss those of real films by about 2 eV either way. Silica's is 9.9 eV against a measured 8.9 (Afanas'ev and Stesmans, 2000)."], "quench_ps": 15.0, "partly_crystallised": false, "density_g_cm3": 3.217, "optical_permittivity_zz": 2.914, "gap_ev": {"r2scan": 4.659, "hse06": 5.752, "dielectric_dependent_pbe0": 7.378, "dielectric_dependent_pbe0_with_vibrations": 7.165}, "cations": {"Be": {"anions_around": 3.542, "median_bond_angstrom": 1.593}, "Y": {"anions_around": 7.083, "median_bond_angstrom": 2.352}}, "largest_force_left_ev_angstrom": 0.028, "structure_from_learned_potential": {"lattice_angstrom": [[10.973, 0.0, 0.0], [0.0, 10.973, 0.0], [0.0, 0.0, 10.973]], "sites_fractional": [["Be", 0.4187, 0.0561, 0.0495], ["Y", 0.0114, 0.841, 0.4487], ["Be", 0.7696, 0.756, 0.2304], ["O", 0.1939, 0.4511, 0.9535], ["O", 0.2168, 0.8387, 0.83], ["O", 0.709, 0.8859, 0.2064], ["Be", 0.9586, 0.0379, 0.2133], ["O", 0.3525, 0.5886, 0.8031], ["O", 0.0541, 0.1639, 0.6541], ["O", 0.4347, 0.1256, 0.6862], ["Be", 0.3989, 0.8527, 0.2033], ["Be", 0.1135, 0.4321, 0.8451], ["O", 0.2306, 0.2747, 0.1399], ["O", 0.5456, 0.9078, 0.5404], ["Be", 0.1989, 0.7897, 0.9564], ["Be", 0.8652, 0.5795, 0.0811], ["Be", 0.613, 0.2027, 0.4339], ["O", 0.5639, 0.519, 0.5258], ["Y", 0.9473, 0.441, 0.6384], ["O", 0.8582, 0.7566, 0.3388], ["Be", 0.4702, 0.8471, 0.6536], ["Be", 0.2463, 0.8413, 0.3406], ["O", 0.459, 0.5694, 0.3033], ["Be", 0.9506, 0.69, 0.6463], ["O", 0.632, 0.3267, 0.0709], ["O", 0.8741, 0.0375, 0.0937], ["O", 0.4095, 0.3586, 0.9893], ["O", 0.4889, 0.054, 0.9282], ["Be", 0.5858, 0.8671, 0.1246], ["O", 0.8944, 0.3349, 0.4537], ["O", 0.3287, 0.9047, 0.6331], ["Be", 0.0339, 0.3324, 0.4068], ["O", 0.4007, 0.8203, 0.3534], ["Y", 0.6172, 0.4762, 0.2149], ["O", 0.8869, 0.6082, 0.7381], ["Be", 0.7623, 0.9543, 0.0925], ["O", 0.8472, 0.2565, 0.9833], ["O", 0.6689, 0.9028, 0.9909], ["O", 0.838, 0.8615, 0.8126], ["O", 0.3373, 0.3466, 0.738], ["O", 0.2683, 0.6783, 0.998], ["Be", 0.3864, 0.2531, 0.6345], ["Be", 0.4254, 0.3459, 0.8467], ["O", 0.4794, 0.9622, 0.1562], ["Y", 0.7026, 0.944, 0.4191], ["Be", 0.8041, 0.6048, 0.844], ["Be", 0.5709, 0.4032, 0.9585], ["Be", 0.587, 0.973, 0.8673], ["O", 0.0128, 0.3378, 0.8221], ["Be", 0.5699, 0.3874, 0.4843], ["Be", 0.4912, 0.296, 0.0962], ["Be", 0.2785, 0.3939, 0.0525], ["O", 0.1421, 0.5256, 0.7421], ["O", 0.1874, 0.9591, 0.4084], ["Y", 0.9083, 0.1336, 0.51], ["Y", 0.2432, 0.7201, 0.6606], ["O", 0.2735, 0.3854, 0.3686], ["O", 0.4487, 0.3557, 0.2239], ["Be", 0.5018, 0.0793, 0.2308], ["O", 0.3101, 0.5249, 0.5717], ["O", 0.0976, 0.1931, 0.4138], ["Be", 0.6412, 0.601, 0.4428], ["Be", 0.4423, 0.5781, 0.5588], ["O", 0.8213, 0.3882, 0.2027], ["O", 0.8426, 0.9412, 0.5786], ["O", 0.9129, 0.0118, 0.3447], ["Be", 0.8697, 0.3232, 0.8585], ["Be", 0.187, 0.3849, 0.2393], ["O", 0.6909, 0.6891, 0.8838], ["Be", 0.7346, 0.8204, 0.8932], ["Be", 0.3689, 0.4648, 0.2713], ["O", 0.6813, 0.0234, 0.7685], ["O", 0.1094, 0.3814, 0.5327], ["O", 0.2562, 0.8543, 0.1889], ["Y", 0.0231, 0.9074, 0.8321], ["Be", 0.4949, 0.7903, 0.4678], ["O", 0.8104, 0.3133, 0.7305], ["Be", 0.491, 0.7036, 0.2883], ["O", 0.7523, 0.6522, 0.133], ["Be", 0.7799, 0.944, 0.7082], ["Be", 0.3571, 0.2379, 0.2178], ["O", 0.9439, 0.6312, 0.5183], ["Be", 0.8592, 0.635, 0.4093], ["Be", 0.1395, 0.2319, 0.5615], ["Y", 0.3857, 0.0374, 0.4944], ["O", 0.0915, 0.8491, 0.0241], ["Be", 0.6973, 0.6034, 0.0019], ["O", 0.7127, 0.1387, 0.5146], ["Be", 0.2874, 0.4791, 0.713], ["Be", 0.23, 0.4423, 0.4917], ["O", 0.6538, 0.3368, 0.3794], ["Be", 0.2535, 0.5686, 0.9062], ["O", 0.1561, 0.7294, 0.3661], ["Be", 0.7721, 0.3174, 0.0848], ["O", 0.0543, 0.3912, 0.281], ["O", 0.5727, 0.5383, 0.0121], ["O", 0.4975, 0.857, 0.8009], ["O", 0.4428, 0.715, 0.5842], ["Be", 0.1648, 0.0809, 0.3336], ["Y", 0.4728, 0.6928, 0.9292], ["O", 0.2796, 0.2138, 0.5447], ["Be", 0.9061, 0.1299, 0.9864], ["O", 0.1027, 0.0589, 0.1902], ["O", 0.5644, 0.3508, 0.8282], ["O", 0.0481, 0.7938, 0.6521], ["O", 0.8189, 0.5241, 0.9596], ["Be", 0.195, 0.1411, 0.1092], ["O", 0.9838, 0.5668, 0.1444], ["O", 0.9971, 0.0993, 0.8814], ["O", 0.5574, 0.0895, 0.3555], ["Be", 0.1762, 0.9429, 0.1069], ["O", 0.2612, 0.4923, 0.1737], ["O", 0.7578, 0.5392, 0.3851], ["Be", 0.7888, 0.389, 0.3717], ["Y", 0.3437, 0.0059, 0.8101], ["Y", 0.6332, 0.2071, 0.7059], ["O", 0.606, 0.7291, 0.3906], ["O", 0.4984, 0.7506, 0.1438], ["Be", 0.9544, 0.4427, 0.2053], ["Y", 0.1566, 0.6612, 0.1766], ["Be", 0.2594, 0.2465, 0.4084], ["Be", 0.0259, 0.1992, 0.7852], ["O", 0.2649, 0.0444, 0.0287], ["O", 0.3065, 0.1456, 0.3198], ["O", 0.5125, 0.2768, 0.542], ["O", 0.4508, 0.167, 0.1337]]}, "structure_after_r2scan": {"lattice_angstrom": [[11.0, -0.095, 0.139], [-0.095, 11.181, -0.162], [0.139, -0.162, 10.73]], "sites_fractional": [["Be", 0.4217, 0.055, 0.0486], ["Y", 0.006, 0.8481, 0.4549], ["Be", 0.7352, 0.7524, 0.2627], ["O", 0.1984, 0.4443, 0.9495], ["O", 0.217, 0.8351, 0.8275], ["O", 0.7013, 0.8876, 0.2144], ["Be", 0.9587, 0.038, 0.2152], ["O", 0.3626, 0.5845, 0.7983], ["O", 0.0649, 0.1565, 0.6556], ["O", 0.4292, 0.1251, 0.6839], ["Be", 0.3958, 0.8557, 0.2016], ["Be", 0.1149, 0.4301, 0.8438], ["O", 0.2329, 0.2689, 0.1336], ["O", 0.5499, 0.9046, 0.5355], ["Be", 0.193, 0.7848, 0.9545], ["Be", 0.8581, 0.5875, 0.1006], ["Be", 0.6122, 0.2059, 0.4368], ["O", 0.5598, 0.5205, 0.5171], ["Y", 0.9414, 0.4411, 0.6356], ["O", 0.8429, 0.7639, 0.3607], ["Be", 0.4722, 0.8438, 0.6493], ["Be", 0.2432, 0.8437, 0.3425], ["O", 0.4462, 0.5729, 0.2971], ["Be", 0.9536, 0.6858, 0.6491], ["O", 0.6342, 0.3331, 0.0651], ["O", 0.8723, 0.0389, 0.0975], ["O", 0.4136, 0.3556, 0.9844], ["O", 0.4927, 0.054, 0.924], ["Be", 0.5827, 0.8723, 0.1245], ["O", 0.894, 0.3358, 0.4514], ["O", 0.3319, 0.9004, 0.6294], ["Be", 0.0337, 0.3285, 0.403], ["O", 0.4005, 0.8229, 0.3512], ["Y", 0.6136, 0.4749, 0.2198], ["O", 0.8888, 0.6064, 0.7437], ["Be", 0.7608, 0.954, 0.1005], ["O", 0.8473, 0.2522, 0.9803], ["O", 0.6675, 0.9065, 0.9947], ["O", 0.8398, 0.8644, 0.8166], ["O", 0.3413, 0.3522, 0.7314], ["O", 0.2569, 0.674, 0.9924], ["Be", 0.3884, 0.2532, 0.6311], ["Be", 0.4303, 0.355, 0.8388], ["O", 0.4752, 0.9657, 0.1567], ["Y", 0.7085, 0.9582, 0.4227], ["Be", 0.8069, 0.608, 0.855], ["Be", 0.5734, 0.4097, 0.9554], ["Be", 0.5887, 0.9692, 0.8665], ["O", 0.0157, 0.3358, 0.8168], ["Be", 0.572, 0.3876, 0.4878], ["Be", 0.4947, 0.2956, 0.09], ["Be", 0.2814, 0.3907, 0.0453], ["O", 0.1504, 0.5358, 0.7557], ["O", 0.1867, 0.9628, 0.41], ["Y", 0.9086, 0.1427, 0.5217], ["Y", 0.2406, 0.7207, 0.6511], ["O", 0.2693, 0.3801, 0.365], ["O", 0.4474, 0.3563, 0.2219], ["Be", 0.4984, 0.0837, 0.2327], ["O", 0.307, 0.5269, 0.565], ["O", 0.0989, 0.1942, 0.4115], ["Be", 0.644, 0.603, 0.4418], ["Be", 0.4381, 0.5805, 0.5446], ["O", 0.8215, 0.3896, 0.2034], ["O", 0.8523, 0.9537, 0.5847], ["O", 0.9134, 0.0162, 0.3499], ["Be", 0.8756, 0.3058, 0.8501], ["Be", 0.1858, 0.378, 0.2334], ["O", 0.6937, 0.6916, 0.893], ["Be", 0.735, 0.8215, 0.898], ["Be", 0.3642, 0.4633, 0.2672], ["O", 0.6834, 0.0219, 0.769], ["O", 0.1078, 0.3774, 0.5384], ["O", 0.2538, 0.8527, 0.1884], ["Y", 0.0262, 0.909, 0.8367], ["Be", 0.4981, 0.7918, 0.4581], ["O", 0.8183, 0.2934, 0.7205], ["Be", 0.4837, 0.7018, 0.2767], ["O", 0.7397, 0.6512, 0.1526], ["Be", 0.7872, 0.9473, 0.7148], ["Be", 0.358, 0.2373, 0.2118], ["O", 0.9488, 0.6253, 0.5183], ["Be", 0.8603, 0.6372, 0.4135], ["Be", 0.143, 0.2301, 0.5611], ["Y", 0.3839, 0.0342, 0.4922], ["O", 0.0886, 0.8504, 0.0252], ["Be", 0.6933, 0.6091, 0.014], ["O", 0.7122, 0.1422, 0.5156], ["Be", 0.2977, 0.483, 0.7092], ["Be", 0.2275, 0.4376, 0.4916], ["O", 0.6553, 0.3359, 0.379], ["Be", 0.2436, 0.5663, 0.8909], ["O", 0.1564, 0.7339, 0.3743], ["Be", 0.7731, 0.3213, 0.0814], ["O", 0.0529, 0.3859, 0.2748], ["O", 0.5692, 0.5406, 0.0156], ["O", 0.4995, 0.8534, 0.7991], ["O", 0.4437, 0.7149, 0.5729], ["Be", 0.1643, 0.0788, 0.3324], ["Y", 0.472, 0.6888, 0.9261], ["O", 0.2827, 0.2145, 0.5398], ["Be", 0.9079, 0.1297, 0.9906], ["O", 0.103, 0.0556, 0.1899], ["O", 0.5702, 0.36, 0.8196], ["O", 0.0466, 0.793, 0.654], ["O", 0.8176, 0.5339, 0.9729], ["Be", 0.1961, 0.1361, 0.1066], ["O", 0.9778, 0.574, 0.1626], ["O", 0.0074, 0.102, 0.8878], ["O", 0.5548, 0.0935, 0.3585], ["Be", 0.1759, 0.9396, 0.1082], ["O", 0.2588, 0.4861, 0.1703], ["O", 0.7606, 0.5392, 0.3901], ["Be", 0.7902, 0.3885, 0.3677], ["Y", 0.3454, 0.0002, 0.8112], ["Y", 0.6298, 0.1999, 0.7103], ["O", 0.6075, 0.7209, 0.3707], ["O", 0.4926, 0.7562, 0.1367], ["Be", 0.9542, 0.4449, 0.2074], ["Y", 0.1602, 0.6545, 0.1812], ["Be", 0.2595, 0.2435, 0.4029], ["Be", 0.0398, 0.197, 0.7888], ["O", 0.2687, 0.0391, 0.0273], ["O", 0.307, 0.1425, 0.3118], ["O", 0.5171, 0.278, 0.5467], ["O", 0.458, 0.1681, 0.1301]]}, "run_times": ["r²SCAN and HSE06 on the channel's crystal in our DFT code (8 atoms): 46 s on 16 vCPUs (Intel Xeon).", "melt, quench and vibrations of the glass with PET-MAD, 6 runs (126 atoms): 1,318 to 4,659 s each on 4 vCPUs (AMD EPYC, Intel Xeon).", "r²SCAN relaxation of the glass in our DFT code, 6 runs (126 atoms): 101 to 212 s each on 16 vCPUs (AMD EPYC, Intel Xeon).", "levels of the glass in our DFT code, once with HSE06 and twice with dielectric-dependent PBE0, 6 runs (126 atoms): 163 to 293 s each on 16 vCPUs (AMD EPYC, Intel Xeon).", "melt and quench of the insulator on the channel with PET-MAD, 10 runs (268 atoms): 746 to 2,646 s each on 16 vCPUs (AMD EPYC, Intel Xeon).", "r²SCAN relaxation of the stack in our DFT code, 10 runs (268 atoms): 151 to 415 s each on 16 vCPUs (AMD EPYC, Intel Xeon)."]}